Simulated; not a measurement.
{"formula": "Rb2Bi2(SeO3)3F2", "space_group": "Cm", "property": "dielectric response", "method": {"name": "r²SCAN perturbation theory, at 0 K", "program": "dft", "known_error": "In our tests of r²SCAN on salts of Pb or Bi, without spin–orbit coupling, the static permittivity was typically 17% from the measured one and up to 68% (12 crystals), and no electronic permittivity under 10 was compared with a measurement."}, "notes": ["r²SCAN can greatly overstate the polar distortion of a salt of Pb or Bi, and the frequencies and the static permittivity may then be well off.", "The indices and the reflectance, at normal incidence, hold well below the gap and above the vibrations, and the polarisability is by Clausius and Mossotti's relation. A single permittivity is a mean over directions, and the single index and the reflectance follow from the mean electronic permittivity. The principal indices are listed lowest first, and the birefringence is their spread.", "Tensors have x along a and y in the plane of a and b, and a Born tensor is that of the atom at its site's listed position, with a row for each direction of the field. An element's sites are numbered in the structure's order.", "The listed frequencies are harmonic, at Γ and transverse, with each degenerate set given once. Stability away from Γ wasn't calculated.", "The static permittivity is for a cell that keeps its shape, so it leaves out any part from a piezoelectric strain.", "The remaining notes are on the crystal's structure and ground state.", "With spin–orbit coupling a gap in r²SCAN is usually too narrow, so it needn't be nearer the real one than the gap without."], "structure": {"cell": {"a": 13.189, "b": 5.971, "c": 7.719, "beta": 92.91}, "sites": [["Rb", "2a", 0, 0, 0], ["Rb", "2a", 0.4246, 0, 0.3419], ["Bi", "2a", 0.1151, 0, 0.5226], ["Bi", "2a", 0.7115, 0, 0.1821], ["Se", "2a", 0.3088, 0, 0.8973], ["Se", "2a", 0.6117, 0, 0.7498], ["Se", "2a", 0.8432, 0, 0.5623], ["O", "2a", 0.1878, 0, 0.8135], ["O", "2a", 0.5843, 0, 0.9635], ["O", "2a", 0.9415, 0, 0.4246], ["O", "4b", 0.0378, 0.2849, 0.6683], ["O", "4b", 0.2723, 0.2842, 0.4775], ["O", "4b", 0.3092, 0.2237, 0.0357], ["F", "4b", 0.0973, 0.2522, 0.2669]], "relaxed_in": "r²SCAN", "starting_structure": "a measured one from the Crystallography Open Database"}, "values": {"static_permittivity": 23.1, "electronic_permittivity": 3.56, "ionic_permittivity": 19.5, "refractive_index": 1.89, "principal_refractive_indices": [1.814, 1.906, 1.938], "birefringence": 0.124, "reflectance_below_the_gap": 0.094, "electronic_polarisability_Å3_per_formula_unit": 33.4, "static_permittivity_tensor": [[12.0, 0, 3.3], [0, 38.8, 0], [3.3, 0, 18.5]], "electronic_permittivity_tensor": [[3.36, 0, 0.14], [0, 3.75, 0], [0.14, 0, 3.56]], "born_charges_e": [{"site": "Rb1", "mean": 1.31, "tensor": [[1.4, 0, -0.06], [0, 1.27, 0], [0.01, 0, 1.24]]}, {"site": "Rb2", "mean": 1.28, "tensor": [[1.38, 0, 0.08], [0, 1.27, 0], [0.05, 0, 1.2]]}, {"site": "Bi1", "mean": 5.09, "tensor": [[4.71, 0, 0.6], [0, 5.66, 0], [0.07, 0, 4.91]]}, {"site": "Bi2", "mean": 4.64, "tensor": [[3.58, 0, 0.3], [0, 4.85, 0], [-0.3, 0, 5.49]]}, {"site": "Se1", "mean": 2.65, "tensor": [[2.02, 0, 0.63], [0, 3.45, 0], [1.59, 0, 2.49]]}, {"site": "Se2", "mean": 2.87, "tensor": [[1.12, 0, 0.4], [0, 3.9, 0], [0.21, 0, 3.6]]}, {"site": "Se3", "mean": 2.59, "tensor": [[3.82, 0, -0.49], [0, 2.68, 0], [0.31, 0, 1.28]]}, {"site": "O1", "mean": -1.7, "tensor": [[-1.95, 0, -0.81], [0, -1.04, 0], [-1.79, 0, -2.1]]}, {"site": "O2", "mean": -1.92, "tensor": [[-1.16, 0, -0.71], [0, -0.93, 0], [-0.26, 0, -3.66]]}, {"site": "O3", "mean": -2.03, "tensor": [[-3.94, 0, 0.87], [0, -1.1, 0], [-0.38, 0, -1.04]]}, {"site": "O4", "mean": -1.95, "tensor": [[-1.23, -0.05, -0.03], [-0.47, -3.09, -1.18], [-0.31, -1.02, -1.52]]}, {"site": "O5", "mean": -1.91, "tensor": [[-1.89, -0.84, -0.53], [-0.82, -2.17, -0.31], [-0.15, 0.3, -1.68]]}, {"site": "O6", "mean": -1.93, "tensor": [[-1.04, 0.06, -0.05], [0.69, -2.94, -1.63], [0.27, -1.09, -1.81]]}, {"site": "F", "mean": -1.61, "tensor": [[-1.32, -0.54, 0.2], [-0.73, -1.82, 0.81], [0.42, 1.01, -1.7]]}], "infrared_active_frequencies_cm-1": [49, 65, 69, 72, 73, 79, 83, 84, 96, 96, 97, 107, 110, 116, 116, 123, 124, 130, 137, 146, 153, 155, 159, 187, 194, 203, 217, 229, 232, 265, 272, 316, 329, 332, 352, 356, 358, 382, 398, 430, 452, 507, 658, 666, 673, 700, 701, 743, 789, 798, 816], "permittivity_that_each_adds": [7.62, 0.36, 0.51, 0.62, 0.43, 0.03, 0.45, 0.49, 0.06, 0.42, 0.87, 0.08, 0.77, 1.57, 0.04, 0.69, 0.37, 0.17, 0.14, 0.48, 0.37, 0.13, 0.01, 0.0, 0.33, 0.27, 0.19, 0.19, 0.29, 0.0, 0.17, 0.14, 0.12, 0.01, 0.12, 0.05, 0.0, 0.05, 0.0, 0.04, 0.12, 0.06, 0.14, 0.21, 0.15, 0.02, 0.01, 0.14, 0.01, 0.0, 0.02], "other_optical_frequencies_cm-1": [], "highest_polar_longitudinal_frequency_cm-1": 830}, "ground_state": {"method": "r²SCAN", "program": "dft", "energy_above_hull_meV_per_atom": 0, "magnetic_order": "none"}, "notes_on_the_results": {"notes": ["Of the 19.5 that the ions add to the mean permittivity, 7.62 comes from the vibration at 49 cm⁻¹ (kinetic energy 57% O, 17% Bi and 14% Se) and 1.57 from that at 116 cm⁻¹ (32% Bi, 32% Se, 21% O and 14% Rb). The polar vibrations' mean frequency, weighted by what each adds and taken over inverse squares, is 68 cm⁻¹.", "The lowest optical vibration's kinetic energy is 57% O, 17% Bi and 14% Se, and the highest one's 90% O.", "The remaining notes are on the crystal's structure and ground state.", "Without spin–orbit coupling, a wide gap in r²SCAN of an oxide of Bi is typically within about 10% of the measured edge of absorption."]}, "run_times": {"this_property": ["r²SCAN DFPT Γ-point phonons, permittivity and Born charges with their ground state (18 atoms, 36 k-points, further k-points of its own for the field's response): 70 s on 16 vCPUs (AMD EPYC)."]}}